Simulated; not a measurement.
{"formula": "Mg2CdO3", "space_group": "P-3m1", "property": "Seebeck coefficient against doping and temperature", "of": {"carriers": "holes"}, "method": {"name": "Boltzmann equation at a constant relaxation time, on HSE06's bands with spin–orbit coupling, as our own script fitted them to its levels and r²SCAN's", "program": "The DFT code and BoltzTraP2 26.3.1", "known_error": "In our only tests with gaps over 1 eV in r²SCAN, on three oxides and TiCoSb, whose gaps reach 2.2 eV, it fell short of all 14 measured coefficients, typically by a third."}, "notes": ["BoltzTraP2 interpolated the bands from 451 k-points that symmetry leaves distinct, and misses further points near the edges by about 2 meV.", "Each mass is that of one parabolic band with as many holes and the same conductivity or Seebeck coefficient.", "The values without an axis are for grains of all orientations side by side.", "While one sign of carrier conducts, the coefficient depends on how the relaxation time changes with energy, and not on its length. The second set of values has scattering in proportion to the density of states, which in doped crystals missed measurements by more, nearly always falling short, and sometimes had the wrong sign.", "Doping only moves the Fermi level in the static crystal's bands, which is crude at 10²¹ per cm³. Phonon drag and polarons are left out, and whether the crystal can be so doped or so heated isn't calculated.", "The remaining notes are on the crystal's structure and ground state.", "The gap in r²SCAN is typically 20 to 30% too narrow, by our tests."], "caution": "Some of these results are doubtful; see the notes after them.", "structure": {"cell": {"a": 3.08, "c": 7.702}, "sites": [["Mg", "2d", "1/3", "2/3", 0.344], ["Cd", "1a", 0, 0, 0], ["O", "1b", 0, 0, 0.5], ["O", "2d", "1/3", "2/3", 0.8055]], "relaxed_in": "r²SCAN", "starting_structure": "a calculated one from the Open Quantum Materials Database"}, "values": {"net_doping_per_cm3": [1e+18, 1e+19, 1e+20, 1e+21], "seebeck_coefficient_microvolt_per_K": {"300 K": [787, 589, 392, 199], "600 K": [857, 659, 461, 264], "900 K": [892, 694, 496, 298]}, "seebeck_coefficient_with_scattering_by_density_of_states_microvolt_per_K": {"300 K": [706, 509, 318, 158], "600 K": [820, 621, 424, 233], "900 K": [867, 669, 471, 275]}, "seebeck_coefficient_by_axis_microvolt_per_K": {"a": {"300 K": [775, 577, 380, 193], "600 K": [860, 662, 464, 269], "900 K": [903, 705, 506, 309]}, "c": {"300 K": [796, 598, 400, 203], "600 K": [855, 657, 458, 260], "900 K": [885, 687, 488, 290]}}, "conductivity_over_relaxation_time_1e18_per_ohm_m_s": {"300 K": [0.016, 0.16, 1.6, 16], "600 K": [0.015, 0.15, 1.5, 15], "900 K": [0.014, 0.14, 1.4, 14]}, "conductivity_over_relaxation_time_by_axis_1e18_per_ohm_m_s": {"a": {"300 K": [0.01, 0.1, 1.0, 9.9], "600 K": [0.0093, 0.093, 0.93, 9.1], "900 K": [0.0087, 0.087, 0.87, 8.6]}, "c": {"300 K": [0.028, 0.28, 2.9, 30], "600 K": [0.027, 0.27, 2.7, 27], "900 K": [0.024, 0.24, 2.4, 24]}}, "fermi_level_below_the_valence_band_top_eV": {"300 K": [-0.15, -0.09, -0.03, 0.04], "600 K": [-0.38, -0.26, -0.14, -0.01], "900 K": [-0.62, -0.44, -0.27, -0.08]}, "conductivity_mass_in_electron_masses": {"300 K": [1.7, 1.7, 1.7, 1.7], "600 K": [1.9, 1.9, 1.9, 1.9], "900 K": [2.0, 2.0, 2.0, 2.1]}, "seebeck_mass_in_electron_masses": {"300 K": [9.7, 9.7, 9.7, 9.5], "600 K": [8.4, 8.4, 8.3, 8.2], "900 K": [7.3, 7.3, 7.3, 7.2]}, "highest_power_factor_over_relaxation_time_1e10_W_per_m_K2_s": {"300 K": 65, "600 K": 100, "900 K": 120}, "doping_at_that_power_factor_per_cm3": {"300 K": 1e+21, "600 K": 1e+21, "900 K": 1e+21}, "seebeck_coefficient_at_that_power_factor_microvolt_per_K": {"300 K": 199, "600 K": 264, "900 K": 298}, "gap_of_these_bands_eV": 3.64}, "ground_state": {"method": "r²SCAN", "program": "dft", "energy_above_hull_meV_per_atom": 53, "magnetic_order": "none"}, "notes_on_the_results": {"notes": ["The bands are r²SCAN's, corrected by a fit to HSE06's own levels at 62 k-points. Near the edges the fit misses a point that is left out of it by about 2 meV, on average.", "The bands have a gap of 3.64 eV, against a gap of 2.73 eV in r²SCAN with spin–orbit coupling.", "Within 0.3 eV of their top, the valence bands have maxima at A (one valley, shared by 2 bands) and at a point near k = (0.14, 0.14, 0) (6 valleys, 0.02 eV lower). Here k is in the reciprocal axes of the conventional cell. Valleys with a barrier of under 15 meV between them count as one.", "The highest power factor is sought among the dopings of 10¹⁷ to 10²¹ per cm³ that give the coefficient the carriers' own sign, and leave the Fermi level within 0.5 eV of the gap. At 300, 600 and 900 K it is still rising at one of those limits."]}, "run_times": {"this_property": ["r²SCAN+SOC single point with band energies, 4 runs (6 atoms, 144 k-points): from 6 s (bands at 11 k-points) to 16 s (bands at 69 k-points) on 4 vCPUs (AMD EPYC), summing to 41 s.", "r²SCAN+SOC single point with band energies, 3 runs (6 atoms, 144 k-points): from 7 s (bands at 127 k-points) to 8 s (bands at 126 k-points) on 16 vCPUs (AMD EPYC), summing to 22 s.", "Gaussian-process model of a hybrid's correction to the bands, 3 runs: 2 s each on 4 vCPUs (AMD EPYC), summing to 6 s.", "HSE06+SOC single point with band energies, 2 runs (6 atoms, 72 k-points, light settings): 31 s (bands at 28 k-points) and 35 s (bands at 20 k-points) on 16 vCPUs (AMD EPYC).", "BoltzTraP2, band interpolation and Boltzmann transport (6 atoms, 8 bands, 451 irreducible k-points): 9 s on 4 vCPUs (AMD EPYC).", "BoltzTraP2, band interpolation and search for valleys (6 atoms, 8 bands, 451 irreducible k-points): 6 s on 4 vCPUs (AMD EPYC).", "Together these used 28 vCPU-minutes."]}}